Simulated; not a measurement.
{"property": "formation energy and charge levels of a defect in a 2D semiconductor or insulator", "host": "monolayer WS₂ (2H)", "formula": "WS2", "defect": "W on a site of S beside a vacancy on a site of S across the layer", "symbol": "W_S–v_S(across)", "series": ["Atoms on a site of S, beside a vacancy on a site of S across the layer, in monolayer WS₂, with what is put in changing", "Monolayers with W on the site of an anion beside a vacancy on the site of an anion across the layer, with the host changing"], "method": "Plane-wave PAW DFT in our DFT code, on a free-standing monolayer that repeats only in its plane, with no symmetry and no vibrations. r²SCAN+rVV10 made 100 rough relaxations in a cell of 48 sites at one k-point, from different sites, remade bonds, random moves and net spins, and from the lowest neutral shapes among 120 relaxations in the learned potential PET-MAD and in another. r²SCAN+rVV10 relaxed the lowest few at each charge in the main cell of 108 sites at Γ, and HSE06, which has no dispersion here, relaxed the lowest few of those, and each charge's shape at the next. r²SCAN+rVV10 also tried HSE06's lowest. rev-vdW-DF2 relaxed only r²SCAN+rVV10's lowest, or failing that HSE06's. Each of these three functionals has its own lattice, which is held. Forces were brought under 0.025 eV/Å. The charges from −2 to +2 were tried. The screened hybrid is a single point on HSE06's structure. It is r²SCAN with a share of exact exchange that follows the sheet's calculated screening, from 7% at short range to 100% at long range. Spin–orbit coupling is only in the values that name it, which are single points with any moment along the normal. Each listed charge's lowest state in the main cell was tested by our DFT code's search for lower electronic states. A charged cell is corrected to a lone defect by our own form of the dielectric-slab correction (after Komsa and others, Phys. Rev. X 4, 031044), with r²SCAN+rVV10's static polarisabilities and the far atoms' potentials. The large cell has 243 sites.", "lab_check_and_known_error": "This kind missed its lab check for levels, sites and ionisation energies, and passed it for the type of doping. The levels were measured by tunnelling in Mo and W dichalcogenides on substrates, while these sheets are free, and are themselves uncertain by 0.1 to 0.35 eV. With spin–orbit shifts added, HSE06's one-electron levels missed 21 measured depths by 0.30 eV on average (14% of the gap, against a mark of 10%), mostly by being shallower, and ordered 87% of clearly different pairs rightly. Its charge transition levels missed 12 by 0.29 eV (15%), the screened hybrid's by 0.27 (14%), and both ordered only 55% rightly. HSE06 had the measured type of doping in 24 of 26 cases, and the site, shape or spin in 10 of 14, some of them measured on thicker crystals, and two hosts' ionisation energies missed by 3% on average. Before doubtful measurements were set aside those were 25 of 29, 10 of 15 and, for three hosts, 6%. No formation energy was checked against a measurement. In r²SCAN+rVV10, and mostly in Mo and W dichalcogenides, a cell about twice as large moved formation energies and levels by 0.02 eV on average (under 1% of the mean energy or gap), though a shallow carrier's can move by 0.2. In that functional VASP repeated 49 formation energies to 0.02 eV on average (0.7% of their mean size), and 99 levels to under 0.01 eV (0.3% of the gap). In 59 cases from across this kind, a search with three times the starts found an HSE06 state that was over 0.1 eV lower (4% of a typical gap) at 10 of 195 charges, by up to 0.85 eV, though at none in a Mo or W dichalcogenide.", "definitions": "A defect counts as named while its guests stay near their sites and no other atom leaves its own by most of a bond. Other defects of the same atoms, such as swaps, weren't searched in full. Charge transition levels are thermodynamic, between the lowest shapes and spins found at each charge, and include the weakly screened energy of charging a sheet in vacuum. Of the band gaps, only the screened hybrid's and G₀W₀'s have that energy too, so a level just beyond another method's edge (a negative depth) can be inside a free sheet's gap. The screened hybrid's depths can be a few tenths of an eV too large, as its gap is mostly wider than G₀W₀'s and lacks spin–orbit coupling. A substrate or a dielectric would narrow the gap, and make donors and acceptors shallower. A carrier spreads over the cell if its mean weight on the outer half of the atoms is over 60% of that on all. A charge that is only such a carrier isn't counted, and a method that doesn't hold a charge has no value for its levels. A defect that is positive at mid-gap acts as a donor, and one that is negative as an acceptor, while a neutral one may still be a deep trap. There two charges are given where a level lies within 0.1 eV, and a neutral defect's spread carrier counts as given up. The screening length is 2π times the in-plane polarisability. One-electron levels are Kohn–Sham eigenvalues above that method's valence band, aligned by the far atoms with no charge correction. They're among the ten bands on either side of the last filled one, less those that spread over the cell. Without spin or spin–orbit coupling each holds two electrons. HSE06's solid reservoirs have r²SCAN+rVV10's cells, which are scaled to its own minimum unless they hold layers, chains or molecules. In a limit that is rich in one of the host's elements, the monolayer sets the other's, and no further compound is considered. A method in which the monolayer is unstable against its elements has no such limits. Heights count from the bent sheet, and nearest atoms are in Å from the defect's middle, with z along the normal. Moments are Hirshfeld's. A small v is a vacancy.", "notes": ["W_S–v_S(across)(+2) ended with another shape in rev-vdW-DF2 than it started with.", "In HSE06 the level to the charge -2 lies well inside the conduction band, and isn't listed."], "host_values": {"lattice_constants_Å": {"HSE06": [3.159], "r²SCAN+rVV10": [3.17], "rev-vdW-DF2": [3.173]}, "bonds_in_HSE06_Å": {"W–S": [2.4]}, "band_gap_eV": {"HSE06": 2.36, "screened hybrid": 2.93, "r²SCAN+rVV10": 1.97, "rev-vdW-DF2": 1.86, "r²SCAN+rVV10 with spin–orbit coupling": 1.71, "G₀W₀ from r²SCAN, on HSE06's structure": 2.7}, "valence_band_from_the_vacuum_eV": {"HSE06": -6.11, "screened hybrid": -6.43, "r²SCAN+rVV10": -5.95, "rev-vdW-DF2": -5.93, "r²SCAN+rVV10 with spin–orbit coupling": -5.72}, "static_screening_length_in_r²SCAN+rVV10_Å": 37.7, "formation_energy_eV_per_formula_unit": {"HSE06": -2.74, "r²SCAN+rVV10": -2.55, "rev-vdW-DF2": -2.49}}, "formation_energy_when_neutral_eV": {"from bcc W and α-S": {"HSE06": 9.74, "r²SCAN+rVV10": 9.79, "rev-vdW-DF2": 9.27, "r²SCAN+rVV10 in the large cell": 9.78}, "W-rich": {"HSE06": 6.99, "r²SCAN+rVV10": 7.24, "rev-vdW-DF2": 6.78}, "S-rich": {"HSE06": 12.48, "r²SCAN+rVV10": 12.33, "rev-vdW-DF2": 11.76}}, "energy_to_part_it_into_its_two_neutral_defects_eV": {"HSE06": 0.13, "r²SCAN+rVV10": 0.25, "rev-vdW-DF2": 0.43}, "charge_with_the_Fermi_level_at_mid_gap": {"HSE06": "0", "screened hybrid": "0", "r²SCAN+rVV10": "0", "rev-vdW-DF2": "0"}, "charges_stable_within_the_gap": {"HSE06": [1, 0, -1], "screened hybrid": [1, 0, -1]}, "charge_transition_levels": [{"transition": "(+2/+1)", "from_the_vacuum_eV": {"HSE06": -6.57, "screened hybrid": -6.59, "r²SCAN+rVV10": -6.56, "rev-vdW-DF2": -6.56, "r²SCAN+rVV10 with spin–orbit coupling": -6.54, "r²SCAN+rVV10 in the large cell": -6.6}, "above_the_valence_band_eV": {"HSE06": -0.46, "screened hybrid": -0.16, "r²SCAN+rVV10": -0.61, "rev-vdW-DF2": -0.63, "r²SCAN+rVV10 with spin–orbit coupling": -0.81, "r²SCAN+rVV10 in the large cell": -0.65}, "below_the_conduction_band_eV": {"HSE06": 2.82, "screened hybrid": 3.08, "r²SCAN+rVV10": 2.58, "rev-vdW-DF2": 2.49, "r²SCAN+rVV10 with spin–orbit coupling": 2.52, "r²SCAN+rVV10 in the large cell": 2.62}}, {"transition": "(+1/0)", "from_the_vacuum_eV": {"HSE06": -5.53, "screened hybrid": -5.54, "r²SCAN+rVV10": -5.55, "rev-vdW-DF2": -5.63, "r²SCAN+rVV10 with spin–orbit coupling": -5.54, "r²SCAN+rVV10 in the large cell": -5.55}, "above_the_valence_band_eV": {"HSE06": 0.59, "screened hybrid": 0.89, "r²SCAN+rVV10": 0.4, "rev-vdW-DF2": 0.3, "r²SCAN+rVV10 with spin–orbit coupling": 0.19, "r²SCAN+rVV10 in the large cell": 0.41}, "below_the_conduction_band_eV": {"HSE06": 1.78, "screened hybrid": 2.04, "r²SCAN+rVV10": 1.57, "rev-vdW-DF2": 1.56, "r²SCAN+rVV10 with spin–orbit coupling": 1.53, "r²SCAN+rVV10 in the large cell": 1.57}}, {"transition": "(0/-1)", "from_the_vacuum_eV": {"HSE06": -4.08, "screened hybrid": -4.14, "r²SCAN+rVV10": -4.15, "rev-vdW-DF2": -4.16, "r²SCAN+rVV10 with spin–orbit coupling": -4.16, "r²SCAN+rVV10 in the large cell": -4.14}, "above_the_valence_band_eV": {"HSE06": 2.03, "screened hybrid": 2.29, "r²SCAN+rVV10": 1.8, "rev-vdW-DF2": 1.77, "r²SCAN+rVV10 with spin–orbit coupling": 1.56, "r²SCAN+rVV10 in the large cell": 1.81}, "below_the_conduction_band_eV": {"HSE06": 0.33, "screened hybrid": 0.64, "r²SCAN+rVV10": 0.17, "rev-vdW-DF2": 0.09, "r²SCAN+rVV10 with spin–orbit coupling": 0.15, "r²SCAN+rVV10 in the large cell": 0.16}}], "agreement_of_the_methods": "HSE06, r²SCAN+rVV10 and rev-vdW-DF2 agree on the sign of the formation energy from the elements, and span 0.52 eV, or 5% of the largest. HSE06, screened hybrid, r²SCAN+rVV10 and rev-vdW-DF2 agree on its charge at mid-gap. From the vacuum, the 4 functionals' (+2/+1) levels span 0.03 eV, or 1% of HSE06's gap. From the vacuum, the 4 functionals' (+1/0) levels span 0.10 eV, or 4% of HSE06's gap. From the vacuum, the 4 functionals' (0/-1) levels span 0.08 eV, or 3% of HSE06's gap.", "states": [{"charge": 2, "method": "HSE06", "net_spin_μB": 0, "structure": "One W lies 0.12 Å outwards and 0.55 Å sideways from a site of S, with 4 W at 2.45 (×2), 2.67 and 3.47 Å and 2 S at 2.58 Å. A site of S is empty, and around it W–W is 3.01 (×2) and 3.30 Å, against 3.16 Å in the perfect sheet. The two sites are 3.12 Å apart, one above the other.", "Bader_charges_e": ["W +0.50"], "one_electron_levels_in_the_gap_eV": {"HSE06": ["0.88: empty, 70% on W, 30% on S", "1.26: empty, 81% on W, 19% on S", "1.73 (×2): empty, 70% on W, 30% on S", "1.78: empty, 76% on W, 24% on S", "2.23: empty, 64% on W, 36% on S", "2.28: empty, 71% on W, 29% on S"], "r²SCAN+rVV10 with spin–orbit coupling": ["0.32 (×2): empty", "0.67 (×2): empty", "1.00 (×2): empty", "1.08 (×2): empty", "1.26 (×2): empty", "1.55 (×2): empty", "1.69 (×2): empty"]}, "charge_correction_eV": 3.25, "nearest_atoms": ["W 0.24 -0.14 1.67", "W -1.65 0.95 0.13", "W -0.30 -1.73 -0.11", "W 1.35 1.13 -0.11", "S 1.27 -2.51 1.60", "S 2.80 0.16 1.60", "S -1.76 2.76 -1.50", "S -3.27 0.14 -1.50", "S -1.75 2.82 1.61", "S -3.32 0.11 1.61", "S 1.34 -2.57 -1.60", "S 2.90 0.12 -1.60", "S 1.36 2.87 1.51", "S -1.80 -2.61 1.52", "S 1.29 2.94 -1.65", "S -1.90 -2.59 -1.65", "W 2.88 -1.66 0.01"], "next_states_found": [{"higher_by_eV": {"HSE06": 0.04}, "net_spin_μB": 0, "structure": "One W lies 0.09 Å outwards from a site of S, with 3 W at 2.45 Å and 6 S at 3.15 Å. A site of S is empty, and around it W–W is 3.15 Å, against 3.16 Å in the perfect sheet. The two sites are 3.12 Å apart, one above the other."}]}, {"charge": 1, "method": "HSE06", "net_spin_μB": 1, "structure": "One W lies 0.09 Å outwards and 0.57 Å sideways from a site of S, with 4 W at 2.44 (×2), 2.66 and 3.43 Å and 2 S at 2.59 Å. A site of S is empty, and around it W–W is 3.00 (×2) and 3.40 Å, against 3.16 Å in the perfect sheet. The two sites are 3.12 Å apart, one above the other.", "largest_moments_μB": ["W 0.26", "W 0.26", "W 0.21", "W -0.11", "W 0.06", "W 0.06"], "Bader_charges_e": ["W +0.41"], "one_electron_levels_in_the_gap_eV": {"HSE06": ["0.40: up, filled, 69% on W, 31% on S", "1.66: up, empty, 81% on W, 19% on S", "1.83: up, empty, 70% on W, 30% on S", "2.03 (×2): up, empty, 74% on W, 26% on S", "1.25: down, empty, 70% on W, 30% on S", "1.69: down, empty, 80% on W, 20% on S", "2.02: down, empty, 71% on W, 29% on S", "2.13: down, empty, 76% on W, 24% on S", "2.16: down, empty, 67% on W, 33% on S"], "r²SCAN+rVV10 with spin–orbit coupling": ["0.25: filled", "0.63: empty", "1.00: empty", "1.03: empty", "1.20: empty", "1.28: empty", "1.33: empty", "1.41: empty", "1.48: empty", "1.53: empty", "1.71: empty"]}, "charge_correction_eV": 0.86, "nearest_atoms": ["W 0.25 -0.14 1.65", "W -1.65 0.95 0.14", "W -0.36 -1.76 -0.07", "W 1.34 1.19 -0.07", "S 1.25 -2.53 1.61", "S 2.82 0.18 1.61", "S -1.74 2.75 -1.48", "S -3.26 0.13 -1.49", "S -1.74 2.82 1.62", "S -3.31 0.09 1.62", "S 1.32 -2.56 -1.57", "S 2.87 0.14 -1.57", "S 1.37 2.92 1.54", "S -1.85 -2.65 1.54", "S 1.29 2.97 -1.66", "S -1.92 -2.60 -1.66", "W 2.87 -1.65 0.03"], "next_states_found": [{"higher_by_eV": {"HSE06": 0.02}, "net_spin_μB": 1, "structure": "One W lies 0.29 Å outwards and 0.47 Å sideways from a site of S, with 4 W at 2.51 (×2), 2.75 and 3.65 Å and 4 S at 2.62 (×2) and 3.15 (×2) Å. A site of S is empty, and around it W–W is 2.96 (×2) and 3.10 Å, against 3.16 Å in the perfect sheet. The two sites are 3.12 Å apart, one above the other."}, {"higher_by_eV": {"HSE06": 0.08}, "net_spin_μB": 1, "structure": "One W lies 0.24 Å outwards from a site of S, with 3 W at 2.52 Å and 6 S at 3.09 (×3) and 3.11 (×3) Å. A site of S is empty, and around it W–W is 3.02, 3.04 and 3.06 Å, against 3.16 Å in the perfect sheet. The two sites are 3.12 Å apart, one above the other."}]}, {"charge": 0, "method": "HSE06", "net_spin_μB": 0, "structure": "One W lies 0.62 Å sideways from a site of S, with 4 W at 2.42 (×2), 2.65 and 3.36 Å and 2 S at 2.56 and 2.58 Å. A site of S is empty, and around it W–W is 2.97, 2.99 and 3.51 Å, against 3.16 Å in the perfect sheet. The two sites are 3.12 Å apart, one above the other.", "Bader_charges_e": ["W +0.34"], "one_electron_levels_in_the_gap_eV": {"HSE06": ["0.70: filled, 69% on W, 31% on S", "1.96: empty, 80% on W, 20% on S", "2.22: empty, 69% on W, 31% on S", "2.28: empty, 71% on W, 29% on S", "2.33: empty, 71% on W, 29% on S"], "r²SCAN+rVV10 with spin–orbit coupling": ["0.50 (×2): filled", "1.29 (×2): empty", "1.50 (×2): empty", "1.65 (×4): empty"]}, "nearest_atoms": ["W 0.27 -0.16 1.61", "W -1.65 0.95 0.16", "W -0.45 -1.77 -0.03", "W 1.32 1.27 -0.03", "S 1.22 -2.53 1.61", "S 2.82 0.22 1.62", "S -1.74 2.76 -1.47", "S -3.26 0.13 -1.47", "S -1.73 2.83 1.63", "S -3.32 0.09 1.62", "S 1.27 -2.53 -1.52", "S 2.84 0.17 -1.53", "S 1.29 3.01 -1.67", "S -1.97 -2.61 -1.68", "S 1.37 2.99 1.56", "S -1.91 -2.68 1.56", "W 2.85 -1.63 0.06"], "next_states_found": [{"higher_by_eV": {"HSE06": 0.13}, "net_spin_μB": 2, "structure": "One W lies 0.32 Å outwards from a site of S, with 3 W at 2.56 Å and 6 S at 3.10 Å. A site of S is empty, and around it W–W is 3.02 Å, against 3.16 Å in the perfect sheet. The two sites are 3.12 Å apart, one above the other."}]}, {"charge": -1, "method": "HSE06", "net_spin_μB": 1, "structure": "One W lies 0.09 Å outwards and 0.53 Å sideways from a site of S, with 4 W at 2.44 (×2), 2.63 and 3.52 Å and 2 S at 2.61 Å. A site of S is empty, and around it W–W is 2.97 (×2) and 3.47 Å, against 3.16 Å in the perfect sheet. The two sites are 3.12 Å apart, one above the other.", "largest_moments_μB": ["W 0.72", "W 0.40", "W -0.18", "W -0.18"], "Bader_charges_e": ["W +0.31"], "one_electron_levels_in_the_gap_eV": {"HSE06": ["0.11 (×2): up, filled, 68% on W, 32% on S", "1.04: up, filled, 69% on W, 31% on S", "1.29: up, filled, 78% on W, 22% on S", "0.06: down, filled, 65% on W, 35% on S", "0.17: down, filled, 70% on W, 30% on S", "0.97: down, filled, 69% on W, 31% on S"], "r²SCAN+rVV10 with spin–orbit coupling": ["0.77 (×2): filled", "1.08: filled", "1.66: empty"]}, "charge_correction_eV": 0.74, "nearest_atoms": ["W 0.00 0.27 1.68", "W 0.00 -1.88 0.15", "W -1.74 0.53 -0.01", "W 1.74 0.53 -0.01", "S 1.56 2.36 1.60", "S -1.57 2.36 1.60", "S -1.52 -2.85 -1.48", "S 1.52 -2.85 -1.48", "S -1.58 -2.89 1.62", "S 1.58 -2.89 1.62", "S 1.55 2.39 -1.52", "S -1.55 2.39 -1.52", "S 3.24 -0.35 -1.66", "S -3.24 -0.35 -1.66", "S 3.26 -0.27 1.57", "S -3.26 -0.27 1.57", "W 0.00 3.38 0.05"], "next_states_found": [{"higher_by_eV": {"HSE06": 0.25}, "net_spin_μB": 3, "structure": "One W lies 0.46 Å outwards from a site of S, with 3 W at 2.64 Å and 6 S at 3.10 Å. A site of S is empty, and around it W–W is 2.97 Å, against 3.16 Å in the perfect sheet. The two sites are 3.12 Å apart, one above the other."}]}], "lowest_neutral_shapes_of_the_search": [{"method": "r²SCAN+rVV10, roughly, in the small cell", "above_the_lowest_eV": 0.0, "net_spin_μB": 0, "structure": "One W lies 0.61 Å sideways from a site of S, with 4 W at 2.42 (×2), 2.65 and 3.39 Å and 2 S at 2.55 and 2.62 Å. A site of S is empty, and around it W–W is 2.98, 3.03 and 3.50 Å, against 3.17 Å in the perfect sheet. The two sites are 3.12 Å apart, one above the other."}, {"method": "r²SCAN+rVV10, roughly, in the small cell", "above_the_lowest_eV": 0.21, "net_spin_μB": 2, "structure": "One W lies 0.25 Å outwards from a site of S, with 3 W at 2.53 Å and 6 S at 3.12 (×3) and 3.13 (×3) Å. A site of S is empty, and around it W–W is 3.07 Å, against 3.17 Å in the perfect sheet. The two sites are 3.12 Å apart, one above the other."}, {"method": "r²SCAN+rVV10, roughly, in the small cell", "above_the_lowest_eV": 0.57, "net_spin_μB": 0, "structure": "One W lies 0.10 Å outwards and 1.11 Å sideways from a site of S, with 4 W at 2.33, 2.61, 3.13 and 3.25 Å and 3 S at 2.34, 2.52 and 2.64 Å. A site of S is empty, and around it W–W is 2.68, 2.96 and 3.12 Å, against 3.17 Å in the perfect sheet. The two sites are 3.12 Å apart, one above the other. Of the host's atoms, these have drawn together: W–W from 3.17 to 2.68 Å. Of the host's atoms, these have drawn apart: S–W from 2.41 to 3.40 Å."}], "run_times": ["r²SCAN+rVV10 single point in our DFT code (48 atoms): 13 s on 4 vCPUs (AMD EPYC).", "r²SCAN+rVV10 rough relaxations of the search, up to eight in turn, in our DFT code, 21 runs (47 atoms): 154 to 1,716 s each on 4 vCPUs (AMD EPYC, Intel Xeon).", "relaxations with a learned potential, and not DFT (47 atoms): 11 s on one shared H100.", "relaxations with the learned potential PET-MAD, and not DFT (47 atoms): 169 s on 16 vCPUs (AMD EPYC).", "r²SCAN+rVV10 single point in our DFT code, 7 runs (107 to 108 atoms): 21 to 105 s each on 16 vCPUs (AMD EPYC, Intel Xeon).", "r²SCAN+rVV10 relaxation in our DFT code, 15 runs (107 atoms): 35 to 315 s each on 16 vCPUs (AMD EPYC, Intel Xeon).", "HSE06 single point in our DFT code (108 atoms): 15 s on one H200.", "HSE06 relaxation in our DFT code, 14 runs (107 atoms): 11 to 28 s each on one H200.", "HSE06 search for a lower electronic state in our DFT code, 5 runs (107 atoms): 29 to 45 s each on one H200.", "HSE06 search for a lower electronic state in our DFT code, 2 runs (107 atoms): 46 to 61 s each on one H100.", "r²SCAN+rVV10 search for a lower electronic state in our DFT code, 7 runs (107 atoms): 173 to 508 s each on 16 vCPUs (AMD EPYC, Intel Xeon).", "screened hybrid single point in our DFT code (108 atoms): 20 s on one H200.", "screened hybrid single point with a search for a lower electronic state in our DFT code, 5 runs (107 atoms): 28 to 76 s each on one H200.", "rev-vdW-DF2 single point in our DFT code (108 atoms): 19 s on 16 vCPUs (AMD EPYC).", "rev-vdW-DF2 relaxation with a search for a lower electronic state in our DFT code, 5 runs (107 atoms): 68 to 140 s each on 16 vCPUs (AMD EPYC, Intel Xeon).", "r²SCAN+rVV10 spin–orbit single point in our DFT code (108 atoms): 9 s on one H200.", "r²SCAN+rVV10 spin–orbit single point with a search for a lower electronic state in our DFT code, 5 runs (107 atoms): 14 to 28 s each on one H200.", "r²SCAN+rVV10 single point in our DFT code (243 atoms): 12 s on one H100.", "r²SCAN+rVV10 relaxation in our DFT code, 5 runs (242 atoms): 12 to 23 s each on one H200."]}